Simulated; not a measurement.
{"formula": "Cs2CrH4F10", "space_group": "P2_1/c", "property": "surface energy and band edges", "of": {"face": "(1 0 -1)", "termination": "H, with F at 0.48 Å, F at 0.95 Å and F at 1.38 Å beneath it as cut"}, "method": {"name": "r²SCAN+U (U = 1 eV on Cr) on a slab", "program": "dft", "known_error": "Magnets with a gap are untested, and on ten faces of other crystals ionisation energies were on average 0.8 eV too low in r²SCAN and 0.4 eV off in HSE06, and up to 1.7 and 1.1 too low. No slab in those tests had a U."}, "notes": ["The slab was started in the crystal's magnetic order, and no other was tried at the face.", "The band edges are the crystal's own, and leave out the face's states in the gap.", "The moments are sizes, for each element's outermost atoms, however deep those lie. Each is within a sphere whose radius is about 0.4 of its atom's shortest bond, so a change in that bond at the face changes the value by that alone.", "The cut isn't flat, but goes round some atoms.", "In the slab's middle, the orbitals that have a U started from the crystal's own filling. Near its faces they went on from a thinner slab's, which had started from that too. The free atoms were slightly shaken. The outer ions' other fillings weren't searched, and one may lie lower.", "The slab is bare and stoichiometric. A learned potential (PET-OMat) chose its cut and starting positions, from which r²SCAN+U relaxed it, with its middle held. A reconstruction may have been missed.", "The remaining notes are on the crystal's structure and ground state.", "In our tests on five chlorides and bromides, the gap in r²SCAN with a U was up to 1.5 eV too narrow. We have tested no fluoride, whose gap may be several eV too narrow.", "r²SCAN+U can choose the wrong magnetic order, or give one to a crystal that really has none."], "caution": "Some of these results are doubtful; see the notes after them.", "structure": {"cell": {"a": 7.648, "b": 6.957, "c": 10.368, "beta": 115.69}, "sites": [["Cs", "4e", 0.3632, 0.2193, 0.8347], ["Cr", "2a", 0, 0, 0], ["H", "4e", 0.1755, 0.6, 1.0022], ["H", "4e", 0.2221, 0.6996, 0.7661], ["F", "4e", 0.02, 0.7446, 0.4454], ["F", "4e", 0.047, 0.5876, 0.6834], ["F", "4e", 0.2564, 0.0314, 0.0605], ["F", "4e", 0.2779, 0.5072, 0.0378], ["F", "4e", 0.3436, 0.7335, 0.3195]], "relaxed_in": "r²SCAN+U (U = 1 eV on Cr)", "starting_structure": "a calculated one from the Materials Project", "slab": {"atoms": 102, "thickness_A": 21.7, "surface_cell": {"a": 6.96, "b": 9.86, "gamma": 90.0}}}, "values": {"surface_energy_J_per_m2": 0.18, "ionisation_energy_eV": 8.21, "electron_affinity_eV": 6.89, "gap_at_face_eV": 0.92, "filled_surface_states_above_valence_top_eV": 0.4, "tensile_surface_stress_averaged_over_directions_N_per_m": 0.0, "outer_atoms_move_out_from_slab_middle_A": {"H": -0.94}, "moment_within_spheres_of_topmost_atoms_μB": {"Cr": 1.59}, "their_moment_within_spheres_in_the_crystal_μB": {"Cr": 1.62}}, "ground_state": {"method": "r²SCAN+U", "program": "dft", "energy_above_hull_meV_per_atom": 0, "magnetic_order": "ferromagnetic", "kind_of_order_is_decided_in_this_method": false}, "notes_on_the_results": {"notes": ["Relaxing moves F atoms by up to 1.1 Å, so the values are of a face that has rearranged, and may no longer end as it was cut.", "A calculation of the band edges in HSE06 failed.", "The cut breaks 14.6 Cs–F (3.08 to 3.29 Å) bonds per nm², besides 2.9 H–F (1.52 Å) contacts, for the two new faces together.", "Another cut of this face gives 0.16 J/m².", "The remaining notes are on the crystal's structure and ground state.", "The magnetic order is undecided, since the lowest states are too close to rank with confidence."]}, "run_times": {"this_property": ["The learned potential PET-OMat, first guess at the structure, which DFT may not use (34 atoms): 10 s on 4 vCPUs (AMD EPYC).", "The learned potential PET-OMat, screening and relaxations of candidate slabs, 4 runs: from 2.4 min (at most 96 atoms, 1 face) to 18 min (at most 200 atoms, 9 faces) on 16 vCPUs (AMD EPYC), summing to 32 min.", "r²SCAN+U relaxation in a fixed cell, 16 runs (spin-polarised): from 58 s (34 atoms, 3×3×3 k-mesh, 6 steps) to 6.2 min (102 atoms, 12 k-points, cell with vacuum, 7 steps) on 16 vCPUs (AMD EPYC), summing to 54 min.", "r²SCAN+U single point, 22 runs (spin-polarised): from 12 s (34 atoms, 3×3×3 k-mesh) to 4.4 min (102 atoms, 12 k-points, cell with vacuum) on 16 vCPUs (AMD EPYC), summing to 30 min.", "r²SCAN+U single point with band energies, 6 runs (spin-polarised): from 14 s (34 atoms, 18 k-points, bands at 1 k-point) to 6.9 min (102 atoms, 12 k-points, bands at 17 k-points, cell with vacuum) on 16 vCPUs (AMD EPYC), summing to 26 min.", "HSE06 single point with band energies (34 atoms, 18 k-points, bands at 2 k-points, spin-polarised): 81 s on 16 vCPUs (AMD EPYC).", "HSE06 single point (68 atoms, 2 k-points, spin-polarised, cell with vacuum): 74 min on 16 vCPUs (AMD EPYC).", "HSE06 single point, with its SCF unconverged, 2 runs (68 atoms, 6 k-points, spin-polarised, cell with vacuum): 11 to 17 min each on 32 vCPUs (AMD EPYC).", "HSE06 single point, unfinished, 3 runs (68 atoms, spin-polarised, cell with vacuum): from 6.0 h (6 k-points) to 7.9 h (9 k-points) on 16 vCPUs (AMD EPYC), summing to 20 h.", "Together these used 394 vCPU-hours.", "These runs were for 6 cuts of its faces together."]}}